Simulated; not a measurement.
{"formula": "Sc4PdAl", "space_group": "F-43m", "property": "plasma frequency and Fermi velocity", "method": {"name": "r²SCAN", "program": "The DFT code and BoltzTraP2 26.3.1", "known_error": "In our tests on 28 metals, its plasma frequencies missed the measured ones by 13% in the median and were mostly too high, most of all in the magnets Fe and FeSn, at 1.7 and 2.6 times the measured."}, "notes": ["BoltzTraP2 interpolated the bands from 120 irreducible k-points. The sums over the Fermi surface are at 300 K, without spin–orbit coupling. The plasma frequency is Drude's, unscreened. All electrons are taken to have one mean free path λ, which isn't calculated. Correlations that make electrons heavier are left out.", "These are the figures of the magnetic order that is given, and can change much with that order."], "caution": "The crystal's structure or ground state is in some doubt; see the notes after the results.", "values": {"plasma_frequency_eV": 1.16, "rms_fermi_velocity_1e5_m_per_s": 1.18, "resistivity_times_mean_free_path_1e-16_ohm_m2": 48.1, "spin_polarisation_of_current_percent": 39}, "structure": {"cell": {"a": 12.678}, "sites": [["Sc", "16e", 0.1084, 0.1084, 0.1084], ["Sc", "24f", 0.3154, 0, 0], ["Sc", "24g", 0.5582, 0.25, 0.25], ["Pd", "16e", 0.8966, 0.8966, 0.8966], ["Al", "16e", 0.3315, 0.3315, 0.3315]], "relaxed_in": "r²SCAN", "starting_structure": "a calculated one from the Alexandria database"}, "ground_state": {"method": "r²SCAN", "program": "dft", "energy_above_hull_meV_per_atom": 8, "magnetic_order": "ferromagnetic"}, "notes_on_the_results": {"notes": ["The mean plasma frequency is 0.97 eV for the majority spin and 0.64 eV for the minority spin, which add in squares. In these sums the two spins have 0.56 and 0.22 states per eV and atom, with root-mean-square velocities of 1.16 and 1.24 × 10⁵ m/s. With one relaxation time, the current's spin polarisation is 39%, in favour of the majority spin.", "The remaining notes are on the crystal's structure and ground state.", "DFT often gives a metal weak moments that the real one lacks, so this one's may not be real."]}, "run_times": {"this_property": ["r²SCAN single point with band energies, 7 runs (24 atoms, 6×6×6 k-mesh, spin-polarised): from 68 s (bands at 22 k-points) to 11 min (bands at 320 k-points) on 16 vCPUs (Intel Xeon), summing to 34 min.", "BoltzTraP2, band interpolation and Boltzmann transport, 4 runs (24 atoms, 26 bands): from 4 s (16 irreducible k-points) to 5 s (120 irreducible k-points) on 4 vCPUs (AMD EPYC), summing to 18 s.", "Together these used 9.1 vCPU-hours."]}}